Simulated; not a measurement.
{"formula": "V2SiO4", "space_group": "Pnma", "property": "vacancy", "of": {"defect": "V vacancy", "site": ["V", "4a", 0, 0, 0], "charge": 0}, "method": {"name": "r²SCAN+U (U = 1 eV on V) supercell, relaxed in a fixed cell", "program": "dft", "known_error": ""}, "notes": ["It is in an antiferromagnetic supercell of 112 atoms that repeats every 11.5 Å.", "With a U, the energy of elemental V has a shift that is fitted to measured formation enthalpies.", "In the compound the chemical potential of V is at most its element's, and wherever it is lower, the vacancy costs less by as much.", "Only the neutral defect was calculated, though in a crystal with a gap a charged one may cost less.", "An element's sites are numbered in the order in which the structure lists them.", "The remaining notes are on the crystal's structure and ground state.", "A non-collinear magnetic order, of which none was calculated, may be lower.", "In our tests on oxides, the gap in r²SCAN with a U missed measured ones by 0.5 eV on average, and was about as often too wide as too narrow.", "r²SCAN+U can choose the wrong magnetic order, or give one to a crystal that really has none."], "caution": "The crystal's structure or ground state is in some doubt; see the notes after the results.", "values": {"formation_energy_with_its_atom_put_in_its_element_eV": 1.25, "element_as": "V's fitted energy", "change_of_net_moment_muB": 2.8}, "structure": {"cell": {"a": 10.484, "b": 6.076, "c": 4.862}, "sites": [["V", "4a", 0, 0, 0], ["V", "4c", 0.2274, 0.25, 0.494], ["Si", "4c", 0.4053, 0.25, 0.9281], ["O", "4c", 0.05, 0.25, 0.7066], ["O", "4c", 0.405, 0.25, 0.2605], ["O", "8d", 0.1614, 0.5362, 0.2786]], "relaxed_in": "r²SCAN+U (U = 1 eV on V)", "starting_structure": "a calculated one from the Alexandria database"}, "ground_state": {"method": "r²SCAN+U", "program": "dft", "energy_above_hull_meV_per_atom": 27, "magnetic_order": "antiferromagnetic", "kind_of_order_is_decided_in_this_method": false}, "notes_on_the_results": {"notes": ["Of the sites that DFT relaxed, the cheapest is V1.", "Relaxing moves the nearest atoms: 6 O by 0.05 to 0.24 Å outwards.", "The crystal's gap in r²SCAN+U is 2.14 eV, and the vacancy leaves 2.0 empty states about 0.1 eV above the valence band.", "If V's charge in the crystal is +2, as was assumed, its vacancy leaves two holes. A U can hold them on single atoms, so relaxations were started with them on chosen atoms, and with none chosen. In the lowest, they go partly to 1 V at 3.2 Å, 1 V at 3.3 Å and 2 V at 3.7 Å from the empty site. The moment within those atoms' spheres is 1.9 to 2.0 μB, against 2.3 in the crystal. Every start ended in that state. No start put a lone hole on a single anion. Other placements may be lower.", "A learned potential (PET-OMat) gave DFT its first guess, and found no other low minimum by pushing the atoms around this vacancy. Five further starting structures for DFT, on one of the sites, had a new bond or two between the vacancy's anions, or one anion moved into the empty site. Those gave no clearly lower form. A further site was relaxed only with that potential, which puts V2 higher, though it can misrank them.", "The remaining notes are on the crystal's structure and ground state.", "The crystal lies 27 meV per atom above another structure of this formula, one from the Materials Project in space group Fd-3m.", "The magnetic order is undecided, since the lowest states are too close to rank with confidence.", "In its magnetic order, a distortion shifts atoms by up to 0.04 Å, which is averaged out in the structure that is given."]}, "run_times": {"this_property": ["The learned potential PET-OMat, relaxations of a supercell with a vacancy (111 atoms, 2 defect positions): 96 s on 16 vCPUs (Intel Xeon).", "r²SCAN+U relaxation in a fixed cell, 19 runs (4 k-points, spin-polarised): from 79 s (112 atoms, 5 steps) to 6.3 min (111 atoms, 23 steps) on 16 vCPUs, summing to 63 min.", "r²SCAN+U single point (28 atoms, 16 k-points, spin-polarised): 37 s on 4 vCPUs (Intel Xeon).", "r²SCAN+U single point, 2 runs (spin-polarised): 15 s (28 atoms, 64 k-points) and 2.5 min (111 atoms, 16 k-points) on 16 vCPUs (AMD EPYC).", "Together these used 18 vCPU-hours.", "Its runs, timed or not, include those on the perfect crystal, but not any shared ones behind its element's energy."]}}